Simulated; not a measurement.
{"formula": "Yb3BiRu4O14", "space_group": "R-3m", "property": "Mössbauer parameters", "of": {"nucleus": "99Ru"}, "method": {"name": "r²SCAN", "program": "dft", "known_error": "In our tests its isomer shifts missed 11 measured ones by 0.06 mm/s on average, of a range of 1.9."}, "notes": ["The parameters are for atoms at rest. Velocities are for the γ ray of 89.4 keV. The coupling is eQVzz, for the excited level's tabulated quadrupole moment Q of +231 mb (Stone, IAEA, INDC(NDS)-0833, 2021). A site's number counts its element's sites in the structure's order.", "The hyperfine field rests on the calculated magnetic order, leaves out its orbital and dipolar parts, which can be as large, and isn't given as a value. In our tests on two oxides, with parallel spins, it was 0.9 and 2.9 times the measured one.", "The isomer shift is against Ru metal, from the density at the nucleus by a straight line that is fitted to the measured shifts of 11 sites. Four of those are complex ions, which we calculated in salts of our own choice. We haven't compared this nucleus's calculated couplings with measured ones.", "Spin–orbit coupling is left out, which can move the gradients at and beside Yb and Bi. In our tests it moved some heavy elements' by next to nothing, and Bi's in Bi₂Se₃ by over half.", "The gradients are those of the magnetic state, whose order, uneven filling of the orbitals or slight distortion can give a site a gradient or an asymmetry that the structure's symmetry forbids.", "The gradient at Ru depends on how its open d shell is filled, which spin–orbit coupling, left out here, can change. In our tests on four salts of Fe with nearly degenerate d orbitals, the splittings were mostly 1.6 to 3 times too large.", "Where the asymmetry is near 1, the signs and Vzz's axis say little.", "A range runs over a site's atoms, which the magnetic state makes differ.", "The remaining notes are on the crystal's structure and ground state.", "r²SCAN binds trivalent Yb too weakly, by about 0.6 eV for each Yb atom beyond its usual error, and divalent YbCl₂ by 0.4, in our tests against measurement. It also puts Yb's filled 4f levels too high, which narrows the gap of a compound of divalent Yb or closes it.", "The magnetic orders were compared without spin–orbit coupling, which is strong on Ru, and can change which is lowest.", "r²SCAN can give a metal moments that are too large, or that the real one lacks, and can choose the wrong order."], "caution": "The crystal's structure or ground state is in some doubt; see the notes after the results.", "values": {"sites": {"Ru1": {"isomer_shift_mm_per_s": -0.25, "quadrupole_coupling_mm_per_s": -1.2, "Vzz_1e21_V_per_m2": -15.5, "asymmetry": 0.24, "Vzz_axis": "along c", "contact_hyperfine_field_T": null}, "Ru2": {"isomer_shift_mm_per_s": {"from": -0.22, "to": -0.2}, "quadrupole_coupling_mm_per_s": {"from": -0.86, "to": -0.59}, "Vzz_1e21_V_per_m2": {"from": -11.0, "to": -7.7}, "asymmetry": {"from": 0.34, "to": 0.92}, "contact_hyperfine_field_T": null}}, "mean_isomer_shift_mm_per_s": -0.22}, "structure": {"cell": {"a": 7.204, "c": 17.48}, "sites": [["Yb", "9d", 0.5, 0, 0.5], ["Bi", "3a", 0, 0, 0], ["Ru", "3b", 0, 0, 0.5], ["Ru", "9e", 0.5, 0, 0], ["O", "6c", 0, 0, 0.1297], ["O", "18h", 0.1375, 0.8625, 0.6943], ["O", "18h", 0.1398, 0.8602, 0.4447]], "relaxed_in": "r²SCAN", "starting_structure": "a guess, made by putting other elements into another crystal's structure, and relaxing or resizing it with learned potentials"}, "ground_state": {"method": "r²SCAN", "program": "dft", "energy_above_hull_meV_per_atom": 3, "magnetic_order": "ferrimagnetic", "kind_of_order_is_decided_in_this_method": false}, "notes_on_the_results": {"notes": ["At Ru1 the calculation gives a contact hyperfine field of −40.2 T, counted as positive along the crystal's net spin moment.", "At Ru2 the calculation gives a contact hyperfine field of −36.8 to +36.9 T, counted as positive along the crystal's net spin moment.", "The remaining notes are on the crystal's structure and ground state.", "The magnetic order is undecided, since the lowest states are too close to rank with confidence.", "In its magnetic order, a distortion shifts atoms by up to 0.03 Å, which is averaged out in the structure that is given.", "With an open 4f shell on Yb, the crystal may really have a gap: in our tests r²SCAN left none in NaYbS₂, to which HSE06 gave 2.2 eV."]}, "run_times": {"this_property": ["r²SCAN single point with electric field gradients (22 atoms, 9×9×9 k-mesh, spin-polarised): 15 min on 16 vCPUs (Intel Xeon).", "r²SCAN single point with electric field gradients (22 atoms, 7×7×7 k-mesh, spin-polarised): 21 min on 32 vCPUs (Intel Xeon).", "r²SCAN single point, with its SCF unconverged (22 atoms, 432 k-points, spin-polarised): 10 min on 16 vCPUs (Intel Xeon).", "r²SCAN single point (22 atoms, 432 k-points, spin-polarised): 22 min on 32 vCPUs (Intel Xeon).", "Together these used 30 vCPU-hours."]}}